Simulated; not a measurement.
{"formula": "GdMoO4Cl", "space_group": "C2/m", "property": "electric field gradients and quadrupole couplings", "method": {"name": "r²SCAN", "program": "dft", "known_error": "In our tests on 74 crystals, none a known magnet or with a U, 83 quadrupole couplings lay typically 10% from the measured ones, but small ones can be far off, and in four salts with nearly degenerate d orbitals Fe's Mössbauer splittings were mostly 1.6 to 3 times too large."}, "notes": ["The gradients are for atoms at rest. Vzz is the tensor's principal value of largest size. A coupling is the size of eQVzz/h, for the isotope's tabulated quadrupole moment Q (Stone, IAEA, INDC(NDS)-0833, 2021). A site's number counts its element's sites in the structure's order.", "Spin–orbit coupling is left out, which can move the gradients at and beside Gd. In our tests it moved some heavy elements' by next to nothing, and Bi's in Bi₂Se₃ by over half.", "The gradient at Gd is less sure than the known error says: in our tests on three metals, Gd's was 0.4 to 1.6 times the measured one.", "The gradients are those of the magnetic state, whose order, uneven filling of the orbitals or slight distortion can give a site a gradient or an asymmetry that the structure's symmetry forbids. Where it makes a site's atoms differ, the largest is given. An NQR line leaves out the hyperfine field of that order, which would split it.", "The remaining notes are on the crystal's structure and ground state.", "In a wide-gap oxide of Ti, V, Nb, Ta, Mo or W, the gap in r²SCAN is typically 0 to 15% below the measured edge of absorption, by our tests.", "r²SCAN can choose the wrong magnetic order, or give one to a crystal that really has none."], "caution": "Some of these results are doubtful; see the notes after them.", "values": {"sites": {"Gd": {"Vzz_1e21_V_per_m2": 6.67, "asymmetry": 0.45, "isotope": "155Gd", "quadrupole_coupling_size_MHz": 205, "highest_NQR_line_MHz": 106}, "Mo": {"Vzz_1e21_V_per_m2": 7.45, "asymmetry": 0.14, "isotope": "95Mo", "quadrupole_coupling_size_MHz": 3.96, "highest_NQR_line_MHz": 1.18}, "O1": {"Vzz_1e21_V_per_m2": -2.55, "asymmetry": 0.91, "isotope": "17O", "quadrupole_coupling_size_MHz": 1.58, "highest_NQR_line_MHz": 0.424}, "O2": {"Vzz_1e21_V_per_m2": 2.67, "asymmetry": 0.92, "isotope": "17O", "quadrupole_coupling_size_MHz": 1.66, "highest_NQR_line_MHz": 0.444}, "O3": {"Vzz_1e21_V_per_m2": -3.27, "asymmetry": 0.8, "isotope": "17O", "quadrupole_coupling_size_MHz": 2.02, "highest_NQR_line_MHz": 0.552}, "Cl": {"Vzz_1e21_V_per_m2": 3.66, "asymmetry": 0.49, "Vzz_axis": "at 39° to its shortest bond (to Gd)", "isotope": "35Cl", "quadrupole_coupling_size_MHz": 7.23, "highest_NQR_line_MHz": 3.76}}}, "structure": {"cell": {"a": 10.321, "b": 7.327, "c": 6.891, "beta": 107.05}, "sites": [["Gd", "4i", 0.2225, 0, 0.113], ["Mo", "4i", 0.3627, 0, 0.7324], ["O", "4i", 0.2951, 0, 0.4693], ["O", "4i", 0.4602, 0, 0.203], ["O", "8j", 0.1978, 0.3124, 0.1526], ["Cl", "4i", 0.0105, 0, 0.7632]], "relaxed_in": "r²SCAN", "starting_structure": "a calculated one from the Materials Project"}, "ground_state": {"method": "r²SCAN", "program": "dft", "energy_above_hull_meV_per_atom": 0, "magnetic_order": "antiferromagnetic", "kind_of_order_is_decided_in_this_method": false}, "notes_on_the_results": {"notes": ["By Löwdin's projections, Cl's p orbital along the axis of Vzz holds 1.77 electrons, and the two across it 1.86 each on average. These counts move charge from anions to cations, so they compare only between sites with like neighbours, and to about 0.03 electron. In our tests an imbalance of under 0.2 electron followed the gradient poorly.", "Where the asymmetry is near 1, Vzz's sign and axis say little.", "The remaining notes are on the crystal's structure and ground state.", "The magnetic order is undecided, since the lowest states are too close to rank with confidence.", "The gap depends on the order: in r²SCAN and on the same k-points, another state, with a net moment of 7.0 μB per formula unit, has a gap that is 0.07 eV narrower."]}, "run_times": {"this_property": ["r²SCAN single point with electric field gradients (14 atoms, 180 k-points, spin-polarised): 49 s on 16 vCPUs (AMD EPYC).", "r²SCAN single point (14 atoms, 180 k-points, spin-polarised): 58 s on 16 vCPUs (AMD EPYC).", "Together these used 29 vCPU-minutes."]}}